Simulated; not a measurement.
{"formula": "ZnSe", "space_group": "F-43m", "property": "a dopant's or impurity's charge states, levels and formation energy", "of": {"defect": "interstitial K"}, "series": ["Guests between the atoms in ZnSe (F-43m)", "K between the atoms in different crystals"], "results": {"r²SCAN": {"method": {"name": "r²SCAN supercell at one k-point, searched from several starting structures in PBEsol, corrected for its size, and set against HSE06's band edges, with the energies of the states that are stable or nearly so from a larger supercell of 128 atoms", "program": "VASP 6.6.1 for the supercells and the alignment of the band edges, and our DFT code for the host's permittivities, gap in HSE06 and competing phases, with our own scripts for the search, the relaxations and the size correction", "known_error": "As it's run here, against 10 measured levels of interstitials (all in Si or Ge), this method was 0.08 eV off on average, or 7% of the gap (18% at worst), where guessing mid-gap is 27% off. Any that it didn't find in the gap (2) count as at its edge. That passed our mark. The tests of the method as it's run here weren't blind: the calculation, and our rules for which values count, were refined after results on those cases had been seen, though nothing was fitted to them. Formation energies were checked only for 8 interstitial 3d metals in Si, and were 0.43 eV (16%) from measured ones on average, and mostly too low.", "formation_energies": "They are VASP's, all lowered by 0.01 eV, which is our DFT code's difference from it on single points at a charge of +1, each with its own elements. That is because VASP's PAW files here are lighter."}, "values": {"host_band_gap_in_HSE06_eV": 2.42, "stable_charges": [1, 0], "transition_levels": [{"charges": "+1/0", "rests_on": "a hydrogen-like model with r²SCAN's band mass", "above_valence_band_eV": 2.4, "below_conduction_band_eV": 0.02, "kind": "shallow donor"}], "formation_energy_with_fermi_level_at_valence_band_top_eV": {"+1": 1.44, "0": 3.83}, "formation_energy_with_fermi_level_in_mid_gap_eV": 2.65, "growth_for_these_energies": {"favours_the_defect": "most", "chemical_potentials_from_elements_at_0_K_eV": {"K": -1.4}, "in_equilibrium_with": ["solid KZn₁₃ from the Materials Project", "solid K₂Zn₃Se₄ from the Materials Project"]}}, "bader_charges": {"method": "Bader's partition of r²SCAN's density in our DFT code, on VASP's structures and spins, in units of e. They are usually much smaller than formal charges.", "by_the_cell's_charge": {"+1": {"guest": 0.66, "nearest_neighbours": [{"element": "Zn", "count": 4, "mean_charge": 0.81, "in_the_perfect_crystal": 0.84}, {"element": "Se", "count": 6, "mean_charge": -0.86, "in_the_perfect_crystal": -0.84}]}}}, "second_code": {"method": "Our DFT code repeated the stable states in r²SCAN as single points on VASP's structures and spins, with its own PAW files and its own energies of the elements. It then searched each for a lower electronic state, with the spin free and the atoms held. The structures, the band edges, any change in a larger supercell and any hydrogen-like estimate are taken from the first calculation, so those aren't checked.", "formation_energy_from_the_elements_in_mid_gap": {"VASP_eV": 1.25, "dft_eV": 1.25, "difference_as_percent": -0.4}, "search_by_charge": {"+1": "It found no state more than 0.05 eV lower."}}}, "HSE06": {"method": {"name": "HSE06 supercell at one k-point, with the atoms relaxed from where r²SCAN left them after a search in PBEsol, and corrected for its size, with r²SCAN's changes of energy in a larger supercell of 128 atoms", "program": "Our DFT code, after the semilocal runs in VASP 6.6.1, with our own scripts for the search, the relaxations and the size correction", "known_error": "As it's run here, against 9 measured levels of interstitials (all in Si or Ge), this method was 0.13 eV off on average, or 12% of the gap (28% at worst), where guessing mid-gap is 26% off. Any that it didn't find in the gap (2) count as at its edge. That missed our pass mark, since it lacked over a fifth of the levels. It gave no value for 1 more. The tests of the method as it's run here weren't blind: the calculation, and our rules for which values count, were refined after results on those cases had been seen, though nothing was fitted to them."}, "values": {"host_band_gap_eV": 2.42, "stable_charges": [1, 0], "transition_levels": [{"charges": "+1/0", "rests_on": "a hydrogen-like model with r²SCAN's band mass", "above_valence_band_eV": 2.4, "below_conduction_band_eV": 0.02, "kind": "shallow donor"}]}}, "DD-RSH-CAM": {"method": {"name": "DD-RSH-CAM supercell at one k-point, with the atoms relaxed from where r²SCAN left them after a search in PBEsol, and corrected for its size, with r²SCAN's changes of energy in a larger supercell of 128 atoms", "program": "Our DFT code, after the semilocal runs in VASP 6.6.1, with our own scripts for the search, the relaxations and the size correction", "known_error": "As it's run here, against 9 measured levels of interstitials (all in Si or Ge), this method was 0.23 eV off on average, or 20% of the gap (54% at worst), and mostly too high, where guessing mid-gap is 26% off. Any that it didn't find in the gap (2) count as at its edge. That missed our pass mark, since it lacked over a fifth of the levels. It gave no value for 1 more. The tests of the method as it's run here weren't blind: the calculation, and our rules for which values count, were refined after results on those cases had been seen, though nothing was fitted to them."}, "values": {"host_band_gap_eV": 3.08, "stable_charges": [1, 0], "transition_levels": [{"charges": "+1/0", "rests_on": "a hydrogen-like model with r²SCAN's band mass", "above_valence_band_eV": 3.06, "below_conduction_band_eV": 0.02, "kind": "shallow donor"}]}}}, "agreement": "The functionals r²SCAN, HSE06 and DD-RSH-CAM agree that this defect can turn positive (a donor level), and that it is stable at a charge of +1 and 0. A level counts here however deep it is, and needn't dope the crystal. The one level that can be compared is (+1/0): r²SCAN, HSE06 and DD-RSH-CAM make it shallow by the same hydrogen-like model, and differ by under 1% of the gap. These results aren't independent: the hybrids start from r²SCAN's structures and spins, or from each other's, and try no other charge, and r²SCAN takes HSE06's band edges.", "formation_energy_from_the_elements_in_mid_gap": {"about": "The guest comes from its element at 0 K, and any atom that it replaces returns to its own, so no compound limits their chemical potentials. The Fermi level is in the middle of HSE06's gap, and each method has its own lowest charge there. The elements have r²SCAN's structures and magnetic orders in each method, but for weak moments and moves worth under 0.05 eV, and any change that r²SCAN found in a larger supercell is added in each. Unless it's noted otherwise, the r²SCAN and rev-vdW-DF2 values are VASP's, shifted by our DFT code's difference from it on single points in r²SCAN. The HSE06 value comes from the same code and supercells as its levels, with no dispersion forces. The rev-vdW-DF2 value comes from single points in VASP on r²SCAN's structures and spins, at each charge within 0.5 eV of the lowest in r²SCAN. HSE06's and rev-vdW-DF2's formation energies haven't been checked against measurements.", "r²SCAN": {"program": "VASP, shifted towards our DFT code", "charge": 1, "energy_eV": 1.25}, "HSE06": {"program": "our DFT code", "charge": 1, "energy_eV": 1.52, "by_charge_with_fermi_level_at_valence_band_top_eV": {"+1": 0.31}}, "rev-vdW-DF2": {"program": "VASP, shifted towards our DFT code", "charge": 1, "energy_eV": 1.17}, "agreement": {"on_the_sign": "they agree", "spread_eV": 0.35, "spread_as_percent_of_the_mean_size": 27}}, "explaining_quantities": {"about": "These are for the first supercell, and the charges that came out stable, except those whose energy is only an estimate. Each functional relaxes from the last one's structure, and stops once it's predicted to gain under 8 meV more (16 in r²SCAN, after its first step), so distances may be a few hundredths of an Å off its own minimum, or still the last one's. One k-point can split bonds that should be equal, by as much as 6% for a soft centre in a narrow gap, and so a splitting of that size doesn't show a real distortion. A guest's move off its site may be false too. Orbitals are Kohn–Sham ones at the supercell's one k-point, which misses the band edges, and count from that functional's own valence-band top with no correction for the cell's charge, so they aren't transition levels. The nearest atoms needn't all be bonded.", "host_band_edges_on_r²SCAN's_structure_with_the_mean_potentials_aligned": {"r²SCAN": {"valence_band_top_eV": 0.0, "conduction_band_bottom_eV": 1.86}, "HSE06": {"valence_band_top_eV": -0.34, "conduction_band_bottom_eV": 2.08}}, "host_static_permittivity_in_r²SCAN_principal_values": [9.5, 9.5, 9.5], "r²SCAN": {"moments_and_shares": "within VASP's atomic spheres", "by_charge": {"+1": {"no_atom_moved_in_this_functional": true, "nearest_atoms_Å": {"Zn": [2.73, 2.73, 2.73, 2.73], "Se": [2.9, 2.9, 2.91, 2.91, 2.91, 2.91]}, "largest_move_of_a_host_atom_Å": 0.28, "the_cell's_moment_μB": 0, "highest_filled_orbital": {"eV": -0.11, "percent_on_the_guest": 0}, "lowest_empty_orbital": {"eV": 2.84, "percent_on_the_guest": 1}}}}, "HSE06": {"moments_and_shares": "Hirshfeld's and Voronoi's, in our DFT code", "by_charge": {"+1": {"no_atom_moved_in_this_functional": true, "nearest_atoms_Å": {"Zn": [2.73, 2.73, 2.73, 2.73], "Se": [2.9, 2.9, 2.91, 2.91, 2.91, 2.91]}, "largest_move_of_a_host_atom_Å": 0.28, "the_cell's_moment_μB": 0, "highest_filled_orbital": {"eV": -0.15, "percent_on_the_guest": 0}, "lowest_empty_orbital": {"eV": 3.47, "percent_on_the_guest": 1}}}}, "DD-RSH-CAM": {"moments_and_shares": "Hirshfeld's and Voronoi's, in our DFT code", "by_charge": {"+1": {"nearest_atoms_Å": {"Zn": [2.73, 2.73, 2.73, 2.73], "Se": [2.88, 2.89, 2.88, 2.89, 2.89, 2.89]}, "largest_move_of_a_host_atom_Å": 0.28, "the_cell's_moment_μB": 0, "highest_filled_orbital": {"eV": -0.15, "percent_on_the_guest": 0}, "lowest_empty_orbital": {"eV": 4.11, "percent_on_the_guest": 0}}}}}, "structure": {"host": {"relaxed_in": "r²SCAN", "relaxed_by": "our DFT code", "cell": {"a": 5.667}, "sites": [["Zn", "4a", 0, 0, 0], ["Se", "4c", 0.25, 0.25, 0.25]], "starting_structure": "a measured one from the Crystallography Open Database"}, "defect_in_r²SCAN": {"supercell_vectors_Å": [[-8.5, 0.0, 8.5], [0.0, 8.5, 8.5], [-8.5, 8.5, 0.0]], "the_16_nearest_atoms_from_the_guest_by_charge_Å": {"+1": [["Zn", -1.58, -1.57, 1.57], ["Zn", 1.57, -1.57, -1.58], ["Zn", 1.58, 1.58, 1.57], ["Zn", -1.58, 1.59, -1.56], ["Se", -2.9, -0.01, 0.0], ["Se", 0.0, 2.9, 0.0], ["Se", 2.91, -0.01, 0.0], ["Se", 0.0, -0.01, 2.91], ["Se", 0.0, -0.01, -2.91], ["Se", 0.0, -2.91, 0.0], ["Zn", 1.43, -1.44, 4.27], ["Zn", -4.27, -1.44, -1.43], ["Zn", 1.43, -4.27, 1.43], ["Zn", 4.27, -1.44, 1.43], ["Zn", -1.44, 1.43, 4.27], ["Zn", -1.43, -1.44, -4.27]]}}}, "notes": {"on all the methods": ["Charges from +1 to −1 were calculated, in a supercell of 54 atoms whose images lie 12.0 Å apart. There, at one mean-value k-point, away from Γ, VASP relaxed 33 defect structures with PBEsol, and then, with r²SCAN, the best at each charge that the defect held. A relaxation stops, often at its first step in the second functional, once it is predicted to gain under 4 meV more in the first or 8 meV in the second (16 after its first step), and that gain is counted. One that runs out of steps may have up to 50 meV left. The size correction (after Kumagai and Oba) uses a static permittivity of 9.5. Of the structures in PBEsol, 24 began from random places, at a charge of +1. An earlier best structure at each such charge was also relaxed further in PBEsol, towards a tolerance of 0.2 meV. Where PBEsol left other forms near the best there, the lowest few were relaxed in r²SCAN too. That stage found no clearly lower state that is counted.", "Only its likeliest places and some random ones were calculated, so a lower one may have been missed.", "A guest that takes a host atom's site, and leaves that atom between the others, can count as this defect too, but the search often misses such forms. The values aren't compared with those of the two as separate defects, which may cost less.", "Only the nearest neighbours are listed, so longer bonds may be left out.", "Every value leaves out spin–orbit coupling, which in r²SCAN narrows the host's gap by 0.12 eV (7%).", "The host was relaxed with its symmetry kept. On a coarser k-mesh that both codes took, VASP's gap with the supercell's PAW files differs from our DFT code's in HSE06 by −0.020 eV (−0.8%), and in DD-RSH-CAM by −0.033 eV (−1.1%).", "DD-RSH-CAM's share of exact exchange comes from the electronic permittivity in r²SCAN, and wasn't made self-consistent. Fitted to the screening in the random-phase approximation on r²SCAN's bands, its inverse range is 1.23 Å⁻¹.", "The search can still miss a lower structure. In 91 settled defects of a random sample, twelve further random starting structures at each charge that they held lowered the least energy at some Fermi level by over 0.1 eV in 11, in r²SCAN's first supercell. The median of those falls was 0.4 eV (17% of the gap), and the largest 1.9 eV. Counting unstable charges too, 27 of 424 states fell by over 0.1 eV. This record's search had one more round than was tested there, and how often that still misses a structure wasn't measured.", "To scale any error here, 0.1 eV is 4.1% of this crystal's gap in HSE06. The tests and other runs of ours that the methods' notes cite mostly used earlier builds of the programs."], "on r²SCAN": ["Aligned by the mean electrostatic potential, HSE06's valence-band top lies 0.34 eV below r²SCAN's, and its conduction-band bottom 0.22 eV above r²SCAN's, whose gap is 1.86 eV with the supercell's settings. Unless it is said below, a deep level stays put while those edges move, so its depth changes by that edge's shift.", "With r²SCAN, VASP also relaxed the states that are stable or nearly so in a larger supercell, of 128 atoms whose images lie 16.0 Å apart, and corrected them likewise. That changed their energies by −0.08 eV at +1. The results include those changes, while the structures are the first cell's. Any other charge takes the change of the nearest one that was repeated. Counting from the valence-band top, the first cell alone gave (+1/0) shallow, about 0.021 eV from the conduction-band bottom by a hydrogen-like model.", "The level (+1/0) is shallow: no deeper state of its electron was found by a search that began in PBEsol, and a hydrogen-like model with a calculated band mass of 0.14 free-electron masses binds it by roughly 0.021 eV.", "At a charge of +1, it has 4 Zn at 2.73 Å and 6 Se at 2.91 Å.", "From its element at 0 K, whatever else that would form, it costs 1.40 eV less.", "HSE06 often makes so wide a gap too narrow, by a few tenths of an eV or, in the widest, by over 2 eV, so levels may lie further from one edge or both than is given, and one just inside the true gap may be missed. The edges' error also passes into the formation energies of charged states, and of those with a shallow or localised carrier.", "The chemical potentials rest on energies at 0 K in r²SCAN, by our DFT code, of the elements, the host and any competing phases, each relaxed within its symmetry and searched for lower magnetic states in small cells. Those phases were picked from lists of known and predicted crystals by earlier calculations and learned potentials' estimates, so one may have been missed. Unmeasured cells that seem to be only the host with a little of the guest weren't counted.", "The potentials depend on a compound of which our lists have no measured structure. If it isn't really so stable, the defect would usually cost less."], "on HSE06": ["Our DFT code then relaxed the perfect cell and two of the defect's structures in HSE06, on the same lattice. The perfect cell's atoms hardly moved. The valence-band top is the perfect cell's highest level, moved by HSE06's step from its k-point to the true top, and the gap of 2.4 eV is HSE06's by our DFT code.", "At each structure's end our DFT code searched for a lower electronic state, with the net spin free. The atoms were held in that search, so it can miss a state that is lower only once they have moved. For the states that count it found none more than 0.03 eV lower.", "With r²SCAN, VASP also relaxed the states that are stable or nearly so in a larger supercell, of 128 atoms whose images lie 16.0 Å apart, and corrected them likewise. That changed their energies by −0.08 eV at +1. HSE06 wasn't run in that cell, and its energies at those charges are given the same changes. Any other charge takes the change of the nearest one that was repeated.", "As the Fermi level rises through the gap, the defect's charge goes from +1 to 0. (+1/0) is shallow: no deeper state of its electron was found, and a hydrogen-like model with a calculated band mass of 0.14 free-electron masses binds it by roughly 0.021 eV. No negative state was found to be stable in the gap.", "Counting from the valence-band top, the study from r²SCAN's energies, in the same gap, has (+1/0) shallow, about 0.021 eV from the conduction-band bottom by a hydrogen-like model.", "At a charge of +1, it has 4 Zn at 2.73 Å and 6 Se at 2.91 Å.", "In HSE06 some of the charge is in a band at a charge of 0, so that state is left out.", "The defect's own relaxation in HSE06 gained 0.00 eV at +1.", "These further numbers aren't settled. A state at a charge of 0 isn't counted, since some of the charge is in a band. If it is counted, then by HSE06's own states, at +1 and 0, (+1/0) lies 0.79 eV inside the conduction band. The energy of so spread an electron depends on the cell. At its one k-point, the perfect crystal's lowest empty level lies 1.12 eV above the conduction-band bottom, and the electron gains up to 0.11 eV by exchange with itself.", "A shallow level's depth isn't the hybrid's own, since the model takes the mass and permittivity that the study in r²SCAN used. HSE06 often makes so wide a gap too narrow, by a few tenths of an eV or, in the widest, by over 2 eV, so levels may lie further from one edge or both than is given, and one just inside the true gap may be missed."], "on DD-RSH-CAM": ["Our DFT code then relaxed the perfect cell and two of the defect's structures in DD-RSH-CAM, on the same lattice. The perfect cell's atoms hardly moved. The valence-band top is the perfect cell's highest level, moved by DD-RSH-CAM's step from its k-point to the true top, and the gap of 3.1 eV is DD-RSH-CAM's by our DFT code. DD-RSH-CAM's share of exact exchange falls from 100% at short range to 16% at long range, which is the inverse of the crystal's electronic permittivity, and is half way between at 0.4 Å.", "At each structure's end our DFT code searched for a lower electronic state, with the net spin free. The atoms were held in that search, so it can miss a state that is lower only once they have moved. For the states that count it found none more than 0.03 eV lower.", "With r²SCAN, VASP also relaxed the states that are stable or nearly so in a larger supercell, of 128 atoms whose images lie 16.0 Å apart, and corrected them likewise. That changed their energies by −0.08 eV at +1. DD-RSH-CAM wasn't run in that cell, and its energies at those charges are given the same changes. Any other charge takes the change of the nearest one that was repeated.", "As the Fermi level rises through the gap, the defect's charge goes from +1 to 0. (+1/0) is shallow: no deeper state of its electron was found, and a hydrogen-like model with a calculated band mass of 0.14 free-electron masses binds it by roughly 0.021 eV. No negative state was found to be stable in the gap.", "Counting from the valence-band top, the study from r²SCAN's energies, in HSE06's gap of 2.4 eV, has (+1/0) shallow, about 0.021 eV from the conduction-band bottom by a hydrogen-like model.", "At a charge of +1, it has 4 Zn at 2.73 Å and 6 Se at 2.89 Å.", "In DD-RSH-CAM some of the charge is in a band at a charge of 0, so that state is left out.", "The defect's own relaxation in DD-RSH-CAM gained 0.00 eV at +1.", "These further numbers aren't settled. A state at a charge of 0 isn't counted, since some of the charge is in a band. If it is counted, then by DD-RSH-CAM's own states, at +1 and 0, (+1/0) lies 0.61 eV inside the conduction band. The energy of so spread an electron depends on the cell. At its one k-point, the perfect crystal's lowest empty level lies 1.11 eV above the conduction-band bottom, and the electron gains up to 0.26 eV by exchange with itself.", "A shallow level's depth isn't the hybrid's own, since the model takes the mass and permittivity that the study in r²SCAN used."]}, "run_times": ["HSE06 single point, with a search for lower states, in our DFT code (54 atoms): 165 s on 8 vCPUs (AMD EPYC).", "HSE06 relaxation, with a search for lower states, in our DFT code, 3 runs (54 to 55 atoms): 67 to 270 s each on 8 vCPUs (AMD EPYC, Intel Xeon).", "HSE06 band edges of the host in our DFT code (2 atoms): 4 s on 16 vCPUs (AMD EPYC).", "DD-RSH-CAM single point, with a search for lower states, in our DFT code (54 atoms): 207 s on 8 vCPUs (AMD EPYC).", "DD-RSH-CAM relaxation, with a search for lower states, in our DFT code, 3 runs (54 to 55 atoms): 143 to 826 s each on 8 vCPUs (AMD EPYC, Intel Xeon).", "DD-RSH-CAM band edges of the host in our DFT code (2 atoms): 8 s on 16 vCPUs (AMD EPYC).", "HSE06 single point of a reference in our DFT code (1 atoms): 9 s on 8 vCPUs (AMD EPYC).", "r²SCAN single point, with a search for lower states, in our DFT code, 2 runs (54 to 55 atoms): 35 to 49 s each on 8 vCPUs (AMD EPYC).", "r²SCAN single point of a reference in our DFT code (1 atoms): 3 s on 8 vCPUs (AMD EPYC)."]}